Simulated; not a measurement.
{"formula": "MnSc2CrO6", "space_group": "P2_1/c", "property": "magnetic ordering temperature, exchange couplings and magnons", "method": {"name": "r²SCAN+U (U = 1.7 eV on Mn and 1 eV on Cr) fit to collinear orders' energies, with a classical Monte Carlo", "program": "The DFT code and UppASD 6.0.2", "known_error": "On oxides and fluorides with a U it was mostly too low, and came within a quarter of the measured ordering temperature for 7 of 9 in our first test but only 1 of 11 in a second, where it gave 0.1 to 2 times the measured one, and it was far too high for a ferromagnetic iodide."}, "notes": ["The couplings are from the energies of collinear orders, with the relaxed crystal held. 24 runs were made, in cells of up to 40 atoms. The k-meshes have 24 to 48 points.", "The magnons are from linear spin-wave theory without anisotropy.", "The Curie–Weiss temperature is much rougher than an ordering temperature, and can have the wrong sign where couplings compete.", "A coupling's neighbours are the number of such pairs that an atom of its first site has, on average.", "With a U the couplings and magnons may still be too strong. Classical spins order too low, which can hide that in the temperature.", "The remaining notes are on the crystal's structure and ground state.", "In our tests on oxides, the gap in r²SCAN with a U missed measured ones by 0.5 eV on average, and was about as often too wide as too narrow.", "r²SCAN+U can choose the wrong magnetic order, or give one to a crystal that really has none."], "values": {"neel_temperature_K": 39, "mean_field_temperature_K": 55, "curie_weiss_temperature_K": 8.7, "model_keeps_the_order": true, "magnon_bandwidth_meV": 13, "fastest_magnon_speed_km_per_s": 2.0, "slowest_magnon_speed_km_per_s": 1.5, "mean_spins_with_what_they_induce_μB": {"Cr": 3.0, "Mn": 4.0}, "chief_couplings": [{"pair": "Cr–Mn", "distance_Å": 3.62, "neighbours": 2, "spins": "parallel", "J_meV": 2.74}, {"pair": "Cr–Mn", "distance_Å": 3.62, "neighbours": 2, "spins": "parallel", "J_meV": 1.54}, {"pair": "Cr–Mn", "distance_Å": 3.95, "neighbours": 2, "spins": "opposed", "J_meV": -2.74}, {"pair": "Cr–Mn", "distance_Å": 6.59, "neighbours": 2, "spins": "opposed", "J_meV": 0.12}, {"pair": "Cr–Cr", "distance_Å": 4.95, "neighbours": 2, "spins": "parallel", "J_meV": -0.48}, {"pair": "Cr–Cr", "distance_Å": 5.29, "neighbours": 4, "spins": "opposed", "J_meV": -0.16}, {"pair": "Cr–Cr", "distance_Å": 5.42, "neighbours": 4, "spins": "opposed", "J_meV": 0.05}, {"pair": "Cr–Cr", "distance_Å": 7.24, "neighbours": 2, "spins": "parallel", "J_meV": -0.24}, {"pair": "Mn–Mn", "distance_Å": 4.95, "neighbours": 2, "spins": "parallel", "J_meV": -0.18}, {"pair": "Mn–Mn", "distance_Å": 5.28, "neighbours": 2, "spins": "parallel", "J_meV": -0.15}, {"pair": "Mn–Mn", "distance_Å": 5.29, "neighbours": 4, "spins": "opposed", "J_meV": -0.08}, {"pair": "Mn–Mn", "distance_Å": 5.42, "neighbours": 4, "spins": "opposed", "J_meV": -0.16}, {"pair": "Mn–Mn", "distance_Å": 7.24, "neighbours": 2, "spins": "parallel", "J_meV": 0.59}]}, "structure": {"cell": {"a": 4.953, "b": 5.276, "c": 9.461, "beta": 123.51}, "sites": [["Cr", "2a", 0, 0, 0], ["Mn", "2d", 0.5, 0, 0.5], ["Sc", "4e", 0.226, 0.068, 0.7566], ["O", "4e", 0.1123, 0.1982, 0.4147], ["O", "4e", 0.24, 0.7015, 0.4295], ["O", "4e", 0.382, 0.0728, 0.2322]], "relaxed_in": "r²SCAN+U (U = 1.7 eV on Mn and 1 eV on Cr)", "starting_structure": "a guess, made by putting other elements into a known structure and scaling its cell"}, "ground_state": {"method": "r²SCAN+U", "program": "dft", "energy_above_hull_meV_per_atom": 39, "magnetic_order": "antiferromagnetic"}, "notes_on_the_results": {"notes": ["They are fitted to E = −Σ J e·e over pairs of unit vectors, so a positive J favours parallel spins. There are 15 couplings, out to 7.2 Å, which take in those of longer bonds. Of the couplings, 2 are too small to tell from none, and taken as none. The fit has no separate term for 4 bonds within that reach, the shortest at 6.44 Å, so their couplings are either missing or taken in by others. The fit misses the energies by 0.06 meV per spin, where those energies span 14 meV per spin.", "All of one atom's couplings add up to: Cr +12.8, Mn +15.3 meV. In such a sum each counts as positive where it favours this order. In the model, parallel spins lie 5.9 meV per spin above this order, with the structure held.", "In the model this order is stable against every small turn, so no spiral, canting or other order lies lower.", "With the same couplings, quantum spins that all had one S would have mean-field and Curie–Weiss temperatures (S + 1)/S times as large as these classical ones. But the model's moments differ in size, and if the real spins do too, no such factor holds."]}, "run_times": {"this_property": ["r²SCAN+U single point, 22 runs (spin-polarised): from 14 s (20 atoms, 48 k-points) to 49 s (40 atoms, 32 k-points) on 16 vCPUs (AMD EPYC), summing to 11 min.", "r²SCAN+U single point, 2 runs (20 atoms, 48 k-points, spin-polarised): 17 s each on 4 vCPUs (AMD EPYC).", "UppASD, classical Heisenberg Monte Carlo temperature scan with the model's ground state and spin waves (4 spins and 42 couplings per cell, supercells of some thousands of spins): 21 s on 16 vCPUs (AMD EPYC).", "Together these used 3.1 vCPU-hours."]}}